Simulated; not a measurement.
{"formula": "Ti4GeC2Bi", "space_group": "P-6m2", "property": "orbital make-up of the electronic states", "method": {"name": "r²SCAN, with Löwdin's projections of the states", "program": "our DFT code", "known_error": "In our tests on 61 crystals, our DFT code and VASP agreed within 0.05 eV on a centre and 1 point on a share nine times in ten, but another choice of orbitals often changes a share by 10 to 60% of itself, and typically moves a centre by 0.1 eV, or by 0.3 for an early metal's d and 0.7 for a metal's p."}, "notes": ["Our DFT code projects the states on free atoms' orbitals, made orthogonal by Löwdin's method, and our own script averages over energy, so counts and shares are approximate.", "A shell's centre is the mean energy of the middle 80% of its filled states, over all its element's atoms, and its marks are the means around their 10% and 90% points. Its count includes its share of the bonds, so a formally empty shell has one too.", "Energies are from the Fermi level, and states are counted down to −17 eV. A shell may have gaps between its marks, so its centre is a mean and needn't be a level. Weight in a distant band can pull a mark far out, and the centre too.", "Densities of states are of both spins, and are converged to about 5%, except beside narrow peaks and in dips. Those at the Fermi level are averaged over about 0.1 eV, so beside a steep edge they take in its tail.", "The rest of the states lies in shells that aren't named, such as most elements' outer s, or in no orbital, as between the atoms. Most metals' empty p shells aren't projected on, so their neighbours' counts and shares take in part of that weight.", "These states are calculated without spin–orbit coupling, which would split Bi 6p."], "values": {"filled_shells": {"Ti 3d": {"electrons_per_atom": 2.9, "centre_eV": -2.61, "lower_mark_eV": null, "upper_mark_eV": -0.4}, "Ge 4s": {"electrons_per_atom": 1.5, "centre_eV": -8.61, "lower_mark_eV": -10.5, "upper_mark_eV": -5.0}, "Ge 4p": {"electrons_per_atom": 2.9, "centre_eV": -2.92, "lower_mark_eV": null, "upper_mark_eV": -1.2}, "C 2p": {"electrons_per_atom": 3.4, "centre_eV": -3.71, "lower_mark_eV": -5.1, "upper_mark_eV": -2.8}, "Bi 6s": {"electrons_per_atom": 1.7, "centre_eV": -12.01, "lower_mark_eV": -14.6, "upper_mark_eV": -6.5}, "Bi 6p": {"electrons_per_atom": 3.5, "centre_eV": null, "lower_mark_eV": null, "upper_mark_eV": -1.5}}, "states_at_the_fermi_level_per_eV_per_atom": 0.55, "mean_states_per_eV_per_atom_in_ranges_from_the_fermi_level": {"−1.5 to 0 eV": 0.39, "−0.3 to 0 eV": 0.49, "0 to 0.3 eV": 0.62, "0 to 1.5 eV": 0.74}, "shares_at_the_fermi_level_percent": {"Ti 3d": 78, "Bi 6p": 7, "Ge 4p": 7, "C 2p": 2, "Bi 6s": 1, "Ge 4s": 1, "the rest": 4}, "states_at_the_fermi_level_per_eV_per_atom_of_its_element": {"Ti 3d": 0.86, "Ge 4s": 0.024, "Ge 4p": 0.31, "C 2p": 0.055, "Bi 6s": 0.044, "Bi 6p": 0.32}}, "structure": {"cell": {"a": 3.19, "c": 13.266}, "sites": [["Ti", "2g", 0, 0, 0.3201], ["Ti", "2h", "1/3", "2/3", 0.1542], ["Ge", "1a", 0, 0, 0], ["C", "2i", "2/3", "1/3", 0.2394], ["Bi", "1d", "1/3", "2/3", 0.5]], "relaxed_in": "r²SCAN", "starting_structure": "a calculated one from the Open Quantum Materials Database"}, "ground_state": {"method": "r²SCAN", "program": "our DFT code", "energy_above_hull_meV_per_atom": 85, "magnetic_order": "none"}, "notes_on_the_results": {"notes": ["Part of Bi 6p lies far down, among the s bands, which pull its lower mark down to −8.4 eV, and can pull its centre too, which comes out at −4.23 eV, so neither is given as a value.", "Part of Ti 3d lies far down, among the s bands, which pull its lower mark down to −6.9 eV, so that isn't given as a value.", "Part of Ge 4p lies far down, among the s bands, which pull its lower mark down to −6.6 eV, so that isn't given as a value.", "Within 1.5 eV of the Fermi level the density of states, per eV and atom and averaged over about 0.1 eV, is highest (0.88) at +0.35 eV. Within 1.5 eV of the Fermi level it is lowest (0.28) at −0.95 eV."]}, "run_times": {"this_property": ["Our DFT code, r²SCAN single point with density of states (8 atoms, 507 k-points, 2,880-point k-mesh for the density of states): 46 s on 4 vCPUs (AMD EPYC)."]}}